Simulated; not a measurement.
{"material": "La on InP(110)", "family": "semiconductors under one contact", "design": {"semiconductor": "InP", "face": "(110)", "contact": "La"}, "name": "La on InP(110)", "semiconductor": "InP", "semiconductor_face": "(110)", "contact": "La", "contact_structure": "fcc", "contact_space_group": "Fm-3m", "spin": "none, so any magnetic order is left out", "terminating_element": null, "segregated_element": null, "method": "Periodic cells of alternating semiconductor and contact, each with two interfaces and its own orientation of the contact, which takes the strain. The learned potential PET-MAD chose each cell's endings and arrangement. Our DFT code then relaxed all but the semiconductor's middle in r²SCAN (PAW, 480 eV). A barrier joins r²SCAN's Fermi level to the bulk's HSE06 band edges through the electrostatic potential in that middle, with spin–orbit coupling in the valence edge. It and the interface energy are means of the cell's two interfaces. The interface energy is against the bulk semiconductor and the strained contact, whose strain energy is the learned potential's, at the chemical potentials given, which are in the middle of any range that is left free, and against the pure element for any added atoms. That with no reservoir has each cell at the potentials that favour it least, of those that the two crystals allow. A relaxation has settled once its forces are under 0.12 eV/Å and the next step promises under 0.03 eV, or once they are under 0.35 eV/Å and two steps have gained under 0.03 eV.", "check_against_measurements": {"summary": "The calculated electron barriers were compared with 84 published values, for cleanly laid metals and a few silicides on 16 semiconductors, and their difference between two semiconductors under one contact was 0.42 eV off (root mean square), or 0.38 eV without two partly finished cases. Diamond, SiC, GaN and ZnO were then set aside, as their barriers had been 0.6 to 1.2 eV off in separate checks of changing the contact, and on the other eleven it was 0.30 eV off, against 0.58 eV for predicting none, with barriers that were 0.16 eV too low on average, and nearly 0.4 eV on ZnS, ZnTe and CdTe. The difference between two contacts on one III–V crystal was worse than predicting none, and so was that between two nitrides or other such compounds on Si or Ge. On Ge, counting a later comparison, six of the seven contacts that were calculated under 0.35 eV measure 0.49 to 0.60. The ordered alloys, InAs, GaSb, AlSb, AlP, BP, BAs, BeTe, CdSe, the polar faces of CdS, compound contacts on any of these but Si and Ge, hole barriers, interface energies and the effect of changing the face are unchecked.", "properties": {"electron barrier": {"bar": "missed, with an error in a change of 0.42 eV, against a bar of 0.40 and 1.50 for predicting no change, once two partly finished cases are counted", "least_change_taken_as_resolved": "0.45 eV"}}, "failed": {"a barrier's change between two contacts on one III–V crystal": "an error in a change of 0.22 eV, against a bar of 0.40 and 0.17 for predicting no change", "a barrier's change between two nitrides or other such compounds on Si or Ge": "an error in a change of 0.36 eV, against a bar of 0.40 and 0.26 for predicting no change"}}, "notes": ["every interface is clean and at 0 K; the search lets the outer 3 to 4 Å of each crystal mix, which for a reactive metal can take up most or all of the contact, as that may be only 11 Å thick", "the search is short and can miss the lowest arrangement, and the barriers have no image lowering or band bending", "the k-mesh is shifted to leave out the zone's centre, so states at a band's very edge aren't sampled; a negative barrier means that the Fermi level lies in the band, and its size is rough", "VASP supplied the band edges' small steps from the k-mesh to the true extrema, and the spin–orbit shift"], "caution": "Some of these results are doubtful; see the notes after them.", "electron_barrier_eV": 0.21, "hole_barrier_eV": 1.13, "hse06_band_gap_eV": 1.34, "interface_energy_J_per_m2": -3.66, "interface_energy_with_no_reservoir_J_per_m2": -3.5, "values_are": "means over the cells", "cells_without_a_result": 0, "barrier_standard_error_eV": 0.14, "barrier_standard_error_is": "from the 0.14 eV by which such a contact's cells usually scatter", "chemical_potentials_against_the_elements_eV": {"In": -0.38, "P": -0.38, "La": 0.0}, "cells": [{"contact_face": "(110)", "contact_strains_percent": [-3.3, -3.3], "area_angstrom2": 73.9, "formula": "In34La30P38", "electron_barrier_eV": 0.21, "hole_barrier_eV": 1.13, "interface_energy_J_per_m2": -3.66, "depth_of_the_deepest_atom_whose_bonding_differs_from_the_bulks_angstrom": 4.2, "k_mesh": [4, 4, 1], "largest_force_eV_per_angstrom": 0.061, "relaxation_settled": true, "thickest_mixed_layer_angstrom": 7.4, "contact_atoms": 30, "contact_atoms_over_3.6_angstrom_from_the_semiconductors": 1, "structure_from_the_learned_potential": {"lattice_angstrom": [[4.174, 5.904, 0.0], [-8.349, 5.904, 0.0], [3.033, -2.126, 38.224]], "species": ["P", "In", "P", "La", "La", "In", "P", "La", "La", "La", "P", "P", "La", "La", "La", "P", "In", "In", "La", "In", "P", "P", "P", "In", "In", "In", "In", "In", "P", "P", "P", "In", "In", "In", "P", "P", "P", "In", "In", "In", "P", "P", "P", "In", "In", "In", "P", "P", "P", "In", "In", "In", "P", "P", "P", "In", "In", "In", "P", "P", "P", "P", "In", "In", "P", "In", "P", "In", "In", "P", "P", "In", "La", "P", "La", "La", "La", "In", "P", "La", "P", "P", "La", "In", "In", "La", "P", "P", "La", "La", "La", "La", "La", "La", "La", "La", "La", "La", "La", "La", "La", "La"], "cartesian_positions_angstrom": [[1.547, 2.188, -15.64], [-2.379, 5.504, -16.319], [1.362, 7.509, -14.844], [-0.519, 9.967, -14.223], [-8.309, 6.01, -14.083], [-4.2, 6.634, -12.483], [-3.264, 9.252, -13.129], [-6.366, 9.025, -12.687], [-0.975, 6.678, -13.416], [-1.939, 3.161, -12.489], [0.084, 1.249, -11.457], [-0.39, 8.667, -11.27], [-6.461, 5.037, -10.516], [-2.001, 6.661, -9.922], [1.971, 6.176, -10.011], [-0.006, 4.85, -11.404], [-4.879, 8.773, -9.65], [-3.158, 3.63, -9.219], [0.141, 2.961, -9.006], [-4.107, 11.435, -7.548], [-2.154, 1.672, -7.441], [-2.148, 7.443, -7.28], [-6.158, 7.388, -7.49], [-4.15, 5.749, -7.372], [-0.062, 5.895, -7.329], [-2.087, 8.855, -5.218], [-6.262, 8.855, -5.218], [-2.087, 2.952, -5.218], [-4.174, 4.428, -5.218], [-4.174, 10.331, -5.218], [0.0, 4.428, -5.218], [-4.174, 5.904, -3.131], [-4.174, 11.807, -3.131], [0.0, 5.904, -3.131], [-2.087, 7.38, -3.131], [-6.262, 7.38, -3.131], [2.087, 7.38, -3.131], [-2.087, 8.855, -1.044], [-6.262, 8.855, -1.044], [-2.087, 2.952, -1.044], [-4.174, 4.428, -1.044], [-4.174, 10.331, -1.044], [0.0, 4.428, -1.044], [-4.174, 5.904, 1.044], [-8.349, 5.904, 1.044], [0.0, 5.904, 1.044], [-2.087, 7.38, 1.044], [-6.262, 7.38, 1.044], [2.087, 7.38, 1.044], [-2.087, 8.855, 3.131], [-6.262, 8.855, 3.131], [-2.087, 2.952, 3.131], [-4.174, 4.428, 3.131], [-4.174, 10.331, 3.131], [0.0, 4.428, 3.131], [-4.174, 5.904, 5.218], [-8.349, 5.904, 5.218], [0.0, 5.904, 5.218], [-2.087, 7.38, 5.218], [-6.262, 7.38, 5.218], [2.087, 7.38, 5.218], [-4.045, 4.391, 7.223], [-2.098, 8.996, 7.254], [-6.278, 8.815, 7.28], [-4.248, 10.381, 7.299], [-1.976, 2.77, 7.401], [0.015, 4.449, 7.442], [-3.723, 6.075, 9.068], [3.958, 5.965, 9.391], [-6.198, 7.214, 9.43], [-2.425, 8.146, 9.662], [1.229, 7.262, 9.982], [0.036, 3.393, 10.142], [-2.772, 4.055, 10.7], [-5.729, 4.676, 11.266], [-1.597, 6.518, 11.824], [-4.86, 8.448, 11.835], [3.172, 5.887, 12.302], [0.511, 2.118, 12.952], [-2.477, 3.044, 13.395], [-4.172, 5.9, 13.362], [-2.341, 8.847, 13.35], [0.935, 4.59, 14.476], [-4.198, 9.878, 14.924], [-5.892, 7.394, 15.013], [-2.493, 6.798, 15.606], [0.416, 7.286, 15.504], [-1.318, 4.088, 16.145], [-5.162, 4.184, 15.504], [-0.765, 1.162, 15.728], [-5.304, 8.945, 17.945], [0.098, 5.879, 18.212], [-6.803, 5.523, 17.764], [-3.4, 3.212, 17.835], [-3.46, 6.033, 19.442], [0.018, 2.864, 18.733], [-1.858, 8.916, 19.452], [2.802, 5.842, 20.69], [-2.782, 3.36, 21.273], [-6.401, 6.315, 21.349], [-0.852, 6.245, 22.426], [-4.338, 8.771, 21.971]]}, "structure_relaxed_in_r2scan": {"lattice_angstrom": [[4.174, 5.904, 0.0], [-8.349, 5.904, 0.0], [3.22, -2.203, 38.501]], "species": ["P", "In", "P", "La", "La", "In", "P", "La", "La", "La", "P", "P", "La", "La", "La", "P", "In", "In", "La", "In", "P", "P", "P", "In", "In", "In", "In", "In", "P", "P", "P", "In", "In", "In", "P", "P", "P", "In", "In", "In", "P", "P", "P", "In", "In", "In", "P", "P", "P", "In", "In", "In", "P", "P", "P", "In", "In", "In", "P", "P", "P", "P", "In", "In", "P", "In", "P", "In", "In", "P", "P", "In", "La", "P", "La", "La", "La", "In", "P", "La", "P", "P", "La", "In", "In", "La", "P", "P", "La", "La", "La", "La", "La", "La", "La", "La", "La", "La", "La", "La", "La", "La"], "cartesian_positions_angstrom": [[1.409, 2.126, -15.721], [-2.603, 5.516, -16.492], [1.234, 7.542, -14.961], [-0.724, 10.072, -14.365], [-8.508, 6.028, -14.175], [-4.226, 6.576, -12.363], [-3.393, 9.246, -13.169], [-6.395, 8.938, -12.664], [-1.123, 6.76, -13.464], [-2.074, 3.195, -12.553], [-0.08, 1.249, -11.532], [-0.452, 8.657, -11.279], [-6.622, 4.908, -10.606], [-2.018, 6.614, -9.893], [1.904, 6.15, -9.993], [-0.021, 4.87, -11.555], [-4.902, 8.694, -9.552], [-3.206, 3.619, -9.222], [0.073, 2.956, -9.045], [-4.15, 11.484, -7.55], [-2.153, 1.639, -7.43], [-2.137, 7.458, -7.283], [-6.212, 7.415, -7.448], [-4.197, 5.781, -7.378], [-0.069, 5.869, -7.32], [-2.087, 8.855, -5.218], [-6.262, 8.855, -5.218], [-2.087, 2.952, -5.218], [-4.174, 4.428, -5.218], [-4.174, 10.331, -5.218], [0.0, 4.428, -5.218], [-4.174, 5.904, -3.131], [-4.174, 11.807, -3.131], [0.0, 5.904, -3.131], [-2.087, 7.38, -3.131], [-6.262, 7.38, -3.131], [2.087, 7.38, -3.131], [-2.087, 8.855, -1.044], [-6.262, 8.855, -1.044], [-2.087, 2.952, -1.044], [-4.174, 4.428, -1.044], [-4.174, 10.331, -1.044], [0.0, 4.428, -1.044], [-4.174, 5.904, 1.044], [-8.349, 5.904, 1.044], [0.0, 5.904, 1.044], [-2.087, 7.38, 1.044], [-6.262, 7.38, 1.044], [2.087, 7.38, 1.044], [-2.087, 8.855, 3.131], [-6.262, 8.855, 3.131], [-2.087, 2.952, 3.131], [-4.174, 4.428, 3.131], [-4.174, 10.331, 3.131], [0.0, 4.428, 3.131], [-4.174, 5.904, 5.218], [-8.349, 5.904, 5.218], [0.0, 5.904, 5.218], [-2.087, 7.38, 5.218], [-6.262, 7.38, 5.218], [2.087, 7.38, 5.218], [-4.065, 4.412, 7.213], [-2.102, 8.987, 7.282], [-6.288, 8.824, 7.28], [-4.246, 10.38, 7.307], [-2.01, 2.791, 7.411], [0.009, 4.471, 7.452], [-3.726, 6.044, 9.109], [3.972, 5.972, 9.389], [-6.223, 7.235, 9.429], [-2.397, 8.124, 9.697], [1.132, 7.254, 9.804], [0.021, 3.408, 10.18], [-2.807, 4.004, 10.708], [-5.772, 4.642, 11.276], [-1.521, 6.474, 11.834], [-4.844, 8.344, 11.868], [3.034, 5.875, 12.184], [0.497, 2.047, 12.959], [-2.48, 3.024, 13.358], [-4.11, 5.798, 13.373], [-2.276, 8.769, 13.39], [0.972, 4.487, 14.482], [-4.13, 9.773, 15.028], [-5.84, 7.24, 15.118], [-2.436, 6.706, 15.604], [0.474, 7.196, 15.583], [-1.356, 3.975, 16.126], [-5.015, 4.033, 15.524], [-0.74, 1.048, 15.666], [-5.19, 8.836, 18.036], [0.106, 5.706, 18.206], [-6.834, 5.445, 17.886], [-3.318, 3.12, 17.976], [-3.53, 6.095, 19.534], [-0.002, 2.655, 18.748], [-1.81, 8.779, 19.514], [2.704, 5.758, 20.883], [-2.825, 3.299, 21.408], [-6.334, 6.218, 21.484], [-0.803, 6.293, 22.596], [-4.311, 8.652, 22.278]]}}], "notes_on_the_results": {"notes": ["in cell 1 the two interfaces together are rich in the semiconductor's anions, as the search could choose among a face's endings and add atoms; a real contact with fewer to draw on could have another barrier", "in its cell the two crystals have mixed, so the interface isn't abrupt: the barrier there is that of the mixed layer found, and not of the contact's own crystal and face, and the interface energy includes the heat of that reaction, as far as this thin cell and short search let it go", "the search could add or remove atoms at the chemical potentials given, as if from a reservoir, and the interface energy includes what that gained; had the two crystals been their only source, with pure elements left over, the same cells would give −3.50 J/m², or less if those elements reacted in turn"]}, "run_times": ["structure search with the learned potential PET-MAD (102 atoms): 506 s on 16 vCPUs (AMD EPYC).", "r²SCAN relaxation in our DFT code (102 atoms): 331 s on 16 vCPUs (AMD EPYC).", "r²SCAN single point in our DFT code (102 atoms): 1,025 s on 16 vCPUs (Intel Xeon)."]}